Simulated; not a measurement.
{"formula": "MnTe", "space_group": "P6_3/mmc", "property": "refractive index and optical absorption", "method": {"name": "r²SCAN by independent particles, moved to HSE06's gap, without excitons, local fields, phonons or spin–orbit coupling", "program": "dft", "known_error": "We have no test on magnets, and in our tests on 54 other crystals with direct gaps over 1.2 eV, it missed the refractive index measured below the gap by 3% on average."}, "notes": ["In a magnet one shift for all transitions is crude, and those within an ion's own shell, which colour many such crystals, are missing. If p, d or f levels of Te form a band edge, spin–orbit coupling mixes them, which can shrink the spread between polarisations.", "The onsets share the error of HSE06's gap. In our tests on eight chalcogenides of divalent manganese, HSE06 missed the measured gap by 0.3 eV on average, and was about 1 eV too narrow in the one oxide.", "The remaining notes are on the crystal's structure and ground state.", "A real form can lie above another if it is made at high pressure or temperature. DFT can also misrank two forms, as r²SCAN puts rutile above anatase, and hcp Co above bcc.", "With spin–orbit coupling a gap in r²SCAN is usually too narrow, so it needn't be nearer the real one than the gap without.", "r²SCAN can choose the wrong magnetic order, or give one to a crystal that really has none."], "caution": "Some of these results are doubtful; see the notes after them.", "structure": {"cell": {"a": 4.133, "c": 6.616}, "sites": [["Mn", "2a", 0, 0, 0], ["Te", "2c", "1/3", "2/3", 0.25]], "relaxed_in": "r²SCAN", "starting_structure": "a calculated one from the Materials Project"}, "values": {"refractive_index_at_long_wavelengths": 3.27, "electronic_permittivity": 10.7, "refractive_index_at_589_nm": 4.02, "refractive_index_at_589_nm_by_polarisation": {"across c": 4.04, "along c": 3.99}, "birefringence_at_long_wavelengths": 0.032, "birefringence_at_589_nm": 0.054, "abbe_number": null, "onset_of_direct_absorption_at_1_per_μm_eV": 2.2, "onset_above_band_gap_eV": 0.85, "onset_of_direct_absorption_at_10_per_μm_eV": 2.36, "direct_absorption_at_589_nm_per_μm": 0, "efficiency_of_an_ideal_solar_cell_0.5_μm_thick_by_direct_absorption_percent": 10.0}, "measured": ["Measured: electronic permittivity 11.5 (hexagonal, single crystal, 300 K, unpolarised light, Kramers-Kronig of IR reflectance).", "Measured: refractive index 3.26 (at 589 nm).", "Measured: refractive index 3.24 (in the basal plane, measured between 8 and 14 um, light propagating along c)."], "ground_state": {"method": "r²SCAN", "program": "dft", "energy_above_hull_meV_per_atom": 48, "magnetic_order": "antiferromagnetic"}, "notes_on_the_results": {"notes": ["Every transition is moved up by 0.83 eV, which makes the least direct gap 2.17 eV, as in HSE06. The band gap in HSE06 is 1.35 eV, and without phonons nothing is absorbed between the two.", "The transition across r²SCAN's least direct gap, at A, is allowed: its Kane energy 2|p|²/m is 3.40 eV, as a mean over polarisations (5.1 across c and 0.00 along c). That is summed over the 2 transitions within about 0.03 eV of the lowest. Another strong transition lies only 0.12 eV higher, and isn't counted.", "Some polarisation reaches 1 per μm at 2.19 eV, and at 2.32 eV all of them do, a spread of 0.14 eV. By axis, it is first reached at 2.19 eV across c and 2.32 eV along c.", "Up to 9 eV, the mean ε₂, smoothed by 0.1 eV, has peaks of 13 at 2.8 eV and 16 at 3.8 eV.", "The mean index rises by 0.7306 from 656 to 486 nm, for an Abbe number of 4.1, which doesn't count, since the crystal absorbs at or near those wavelengths.", "Sunlight (AM1.5G) offers 34.7 mA/cm² above the band gap of 1.35 eV, of which a film 500 nm thick on a mirror, with no reflection at its front, absorbs 10.6 by direct transitions. With only the radiative loss of a perfect absorber with that gap, a film's efficiency would be 10.0%. With so indirect a gap a real film also absorbs with a phonon's help, as silicon does, and could be far more efficient.", "Spin–orbit coupling, which is left out, narrows the band gap by an estimated 0.26 eV, and may move the onsets by as much. The absorption at 589 nm could then be much stronger.", "The remaining notes are on the crystal's structure and ground state.", "The crystal's relaxation began in space group Pnma with 8 atoms in the primitive cell, and ended within 0.03 Å of the higher symmetry of space group P6_3/mmc.", "The crystal lies 48 meV per atom above another structure of this formula, one from our own calculations in space group P4/nmm.", "Without a U, the gap in r²SCAN of a compound with moments on an open d shell can be several times too narrow."]}, "run_times": {"this_property": ["HSE06 single point with band energies (4 atoms, 90 k-points, bands at 11 k-points, spin-polarised): 19 s on 16 vCPUs (AMD EPYC).", "r²SCAN single point with independent-particle optics (4 atoms, 384 k-points, 192-point k-mesh for the optics, 60 bands, k·p interpolation between the k-points, spin-polarised): 1.9 min on 4 vCPUs (Intel Xeon).", "r²SCAN single point with independent-particle optics (4 atoms, 384 k-points, 1 k-point for the optics, 17 empty bands, spin-polarised): 49 s on 4 vCPUs (Intel Xeon).", "Together these used 16 vCPU-minutes."]}}